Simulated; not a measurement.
{"formula": "InPO4", "space_group": "Cmcm", "property": "refractive index and optical absorption", "method": {"name": "r²SCAN by independent particles, moved to HSE06's gap, without excitons, local fields, phonons or spin–orbit coupling", "program": "dft", "known_error": "In our tests on 54 crystals with direct gaps over 1.2 eV, it missed the refractive index measured below the gap by 3% on average, while Abbe numbers were about a quarter too high, and absorption near the edge was often only half the measured."}, "notes": ["The remaining notes are on the crystal's structure and ground state.", "A crystal with this formula and space group has been made, but this one began from another, predicted structure, and needn't have the same arrangement of atoms.", "The gap in r²SCAN is typically 20 to 30% too narrow, by our tests."], "structure": {"cell": {"a": 6.588, "b": 6.949, "c": 6.412}, "sites": [["In", "4c", 0, 0.0984, 0.25], ["P", "4c", 0, 0.6687, 0.25], ["O", "8f", 0, 0.1879, 0.5637], ["O", "8g", 0.1869, 0.5407, 0.25]], "relaxed_in": "r²SCAN", "starting_structure": "a calculated one from the Alexandria database"}, "values": {"refractive_index_at_long_wavelengths": 1.71, "electronic_permittivity": 2.93, "refractive_index_at_589_nm": 1.73, "refractive_index_at_589_nm_by_polarisation": {"along a": 1.74, "along b": 1.71, "along c": 1.74}, "birefringence_at_long_wavelengths": 0.03, "birefringence_at_589_nm": 0.034, "abbe_number": 57, "onset_of_direct_absorption_at_1_per_μm_eV": 6.07, "onset_above_band_gap_eV": 1.36, "onset_of_direct_absorption_at_10_per_μm_eV": 6.53, "direct_absorption_at_589_nm_per_μm": 0, "efficiency_of_an_ideal_solar_cell_0.5_μm_thick_by_direct_absorption_percent": 0.0}, "measured": ["Measured: refractive index 1.623 (orthorhombic, greatest principal value).", "Measured: refractive index 1.618 (orthorhombic, middle principal value).", "Measured: refractive index 1.608 (orthorhombic, least principal value)."], "ground_state": {"method": "r²SCAN", "program": "dft", "energy_above_hull_meV_per_atom": 53, "magnetic_order": "none"}, "notes_on_the_results": {"notes": ["Every transition is moved up by 1.20 eV, which makes the least direct gap 4.95 eV, as in HSE06. The band gap in HSE06 is 4.70 eV, and without phonons nothing is absorbed between the two.", "The transition across r²SCAN's least direct gap, at Γ, is forbidden or nearly so: its Kane energy 2|p|²/m is under 0.01 eV. The first transition at that point whose mean Kane energy is 1 eV or more lies 1.14 eV higher.", "Direct absorption that is under 1 per μm, but can still matter in a thick piece, begins at the least direct gap of 4.95 eV.", "Some polarisation reaches 1 per μm at 5.79 eV, and at 6.09 eV all of them do, a spread of 0.30 eV. By axis, it is first reached at 6.09 eV along a, 6.08 eV along b and 5.79 eV along c.", "Up to 12 eV, the mean ε₂, smoothed by 0.1 eV, has a peak of 2.0 at 7.0 eV.", "The onsets share the error of HSE06's gap. In our tests on crystals other than halides to which it gave 4 to 6 eV, HSE06 missed 14 measured band gaps by 0.4 eV on average, nearly always too narrow, and 28 edges of absorption by as much, either way.", "The remaining notes are on the crystal's structure and ground state.", "The crystal lies 53 meV per atom above another structure of this formula, a measured one (COD 2310636) in space group Cmcm too but with its atoms arranged differently."]}, "run_times": {"this_property": ["HSE06 single point with band energies (12 atoms, 32 k-points, bands at 2 k-points): 12 s on 16 vCPUs (AMD EPYC).", "r²SCAN single point with independent-particle optics (12 atoms, 108 k-points, 76 bands, k·p interpolation between the k-points): 35 s on 4 vCPUs (AMD EPYC).", "r²SCAN single point with independent-particle optics (12 atoms, 108 k-points, 1 k-point for the optics, 21 empty bands): 10 s on 4 vCPUs (AMD EPYC).", "Together these used 6.2 vCPU-minutes."]}}